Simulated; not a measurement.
{"formula": "Rb2(OH)Br", "space_group": "P2_1/m", "property": "spin–orbit splittings at the band edges", "method": {"name": "r²SCAN with spin–orbit coupling", "program": "dft", "known_error": "In our tests on 11 semiconductors with no atom heavier than tellurium, r²SCAN's split-off energies were typically 5% under the measured ones (in Carrier and Wei, arXiv:cond-mat/0403409), while its gaps are usually too narrow, and its spin splittings have had only one test against measurement (Sakano et al., arXiv:1205.3005)."}, "notes": ["The bands, and so the gap, were made self-consistent with spin–orbit coupling, with no atom moved.", "The crystal has an inversion, which with time reversal keeps every level twofold, so no band's spins are split.", "Coordinates of k are in the reciprocal axes of the conventional cell.", "The remaining notes are on the crystal's structure and ground state.", "The gap in r²SCAN+rVV10 is typically 20 to 30% too narrow, by our tests."], "structure": {"cell": {"a": 6.848, "b": 4.43, "c": 8.845, "beta": 108.38}, "sites": [["Rb", "2e", 0.207, 0.25, 0.3831], ["Rb", "2e", 0.2175, 0.25, 0.9643], ["O", "2e", 0.808, 0.25, 0.8291], ["H", "2e", 0.6595, 0.25, 0.7886], ["Br", "2e", 0.6764, 0.25, 0.3016]], "relaxed_in": "r²SCAN+rVV10", "starting_structure": "a calculated one from the Materials Project"}, "values": {"r²SCAN_gap_without_the_coupling_eV": 4.13, "r²SCAN_gap_with_the_coupling_eV": 4.13, "valence_top_at": "zone-boundary point k = (0.5, 0, 0)", "conduction_bottom_at": "Γ", "valence_spin_splitting_meV": 0, "valence_spin_splitting_coefficient_α_eV_Å": 0, "conduction_spin_splitting_meV": 0, "conduction_spin_splitting_coefficient_α_eV_Å": 0}, "ground_state": {"method": "r²SCAN+rVV10", "program": "dft", "energy_above_hull_meV_per_atom": 9, "magnetic_order": "none"}, "notes_on_the_results": {"notes": ["Without the coupling, neither edge is a threefold level that lies clear of the other bands, so no split-off energy is given."]}, "run_times": {"this_property": ["r²SCAN single point, 2 runs (10 atoms): 7 s (36 k-points) and 13 s (144 k-points) on 4 vCPUs (AMD EPYC).", "r²SCAN single point with band energies (10 atoms, 36 k-points, bands at 96 k-points): 9 s on 16 vCPUs (AMD EPYC).", "r²SCAN single point with band energies (10 atoms, 36 k-points, bands at 37 k-points): 7 s on 4 vCPUs (AMD EPYC).", "r²SCAN+SOC single point with band energies (10 atoms, 36 k-points, with a search for the band edges over many further k-points): 8 s on 16 vCPUs (AMD EPYC).", "Together these used 6.3 vCPU-minutes."]}}